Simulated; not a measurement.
{"formula": "SrPdWO6", "space_group": "P312", "property": "large polarons", "method": {"name": "r²SCAN, by Fröhlich's model and Feynman's solution of it, from the band masses, the Born charges and the vibrations at Γ", "program": "dft", "known_error": "In our tests on six simple semiconductors and halides, the electrons' coupling lay within 20% of the value that follows from measurements in five (listed by Devreese, arXiv:cond-mat/0004497) and was half of it in CuCl (whose measured phonon we took from memory), and holes, edges of d or f bands and compounds of Pb, Bi or Po weren't tested."}, "notes": ["Spin–orbit coupling is left out. Where an edge is made of the levels of W, other than s levels, it can change that carrier's mass severalfold, and the other values change with the mass.", "Masses are in electron masses, at the polar phonons' energy from each band edge, and α is the Fröhlich coupling. The model leaves out short-range forces, which can trap a carrier whatever its α.", "Here k is in the reciprocal vectors of the cell that is given.", "The remaining notes are on the crystal's structure and ground state.", "In our tests on compounds of Rh, Ir, Pd, Pt or Au with oxygen or a halogen, the gap in r²SCAN was typically 30 to 50% narrower than HSE06's, which may itself be too wide."], "caution": "Some of these results are doubtful; see the notes after them.", "values": {"electron_frohlich_coupling": 4.34, "electron_polaron_binding_meV": 228, "electron_polaron_mass_m_e": 8.5, "hole_frohlich_coupling": 3.14, "hole_polaron_binding_meV": 164, "hole_polaron_mass_m_e": 3.2, "mean_longitudinal_polar_phonon_meV": 51}, "structure": {"cell": {"a": 5.215, "c": 5.342}, "sites": [["Sr", "1a", 0, 0, 0], ["Pd", "1d", "1/3", "2/3", 0.5], ["W", "1f", "2/3", "1/3", 0.5], ["O", "6l", 0.3824, 0.0112, 0.702]], "relaxed_in": "r²SCAN", "starting_structure": "a calculated one from the Alexandria database"}, "ground_state": {"method": "r²SCAN", "program": "dft", "energy_above_hull_meV_per_atom": 86, "magnetic_order": "none"}, "notes_on_the_results": {"notes": ["ε∞ is 5.17 and ε₀ is 15.4, and 1/ε∞ − 1/ε₀, as a mean over directions, is 0.134. The longitudinal polar modes that screen most lie between 16 and 86 meV. One mean stands for them only roughly.", "Electrons, at a point near k = (0.67, −0.33, 0.43): the conductivity mass is 3.0, and α uses ⟨√m⟩² = 3.1. Summed over the polar modes, α is 4.34, and with a mean phonon of 49 meV the length √(ħ/2mω) is 5.0 Å. The polaron is bound by 228 meV, and its mass is 8.5. So heavy a carrier, with so short a length, may really be a small polaron, which this model doesn't describe.", "Holes, at a point near k = (0.33, 0.33, 0.02): the conductivity mass is 1.7, and α uses ⟨√m⟩² = 1.7. Summed over the polar modes, α is 3.14, and with a mean phonon of 50 meV the length √(ħ/2mω) is 6.7 Å. The polaron is bound by 164 meV, and its mass is 3.2."]}, "run_times": {"this_property": ["r²SCAN DFPT Γ-point phonons, permittivity and Born charges with their ground state (9 atoms, 5×5×5 k-mesh, further k-points of its own for the field's response): 22 s on 16 vCPUs (Intel Xeon).", "r²SCAN single point with band energies, 3 runs (9 atoms, 81 k-points): from 7 s (bands at 1 k-point) to 27 s (bands at 197 k-points) on 4 vCPUs (Intel Xeon), summing to 52 s.", "Together these used 9.3 vCPU-minutes."]}}